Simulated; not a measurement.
{"step": "CH2NH2* → CH2* + NH2*", "face": "Ru(10-11)", "about": "Part of a network of reactions for the thermal atomic layer deposition of Ru on itself. The slab was cut from the crystal at rev-vdW-DF2's lattice (a = 2.711, c = 4.276 Å), and is 6.5 Å thick, with its lowest 50% of atoms held. In rev-vdW-DF2 its surface energy is 10% above that of the lowest face that was tried, (0001). In rev-vdW-DF2's tests of this slab with Cl, CO and an adatom, a finer k-mesh than the energies' moved an energy of adsorption by up to 0.02 eV (1.0%), a wider cell (where the site was the same) by 0.008 eV (0.4%), and more held layers by 0.09 eV (4.8%), where the percentages are of those energies' mean size.", "method": "Plane-wave PAW DFT in our DFT code. rev-vdW-DF2 made the structures and vibrations, from starts that learned potentials proposed, and r²SCAN+rVV10, optB88-vdW and RPBE are single points on those structures. optB88-vdW is close kin to rev-vdW-DF2, so their agreement shows little, and RPBE has no dispersion, so it binds large fragments too weakly. A star marks what is adsorbed. Each fragment is alone in its cell on a clean face, where a film that grows is crowded and rough. Energies are electronic, with no zero-point energy unless they say so. The slab is Ru56, with its lowest 28 atoms held, in a cell of 0.93 nm² by 22.5 Å, with a dipole correction. Its k-mesh is 2×2 shifted for structures and 3×3 for energies, which are extrapolated from a Gaussian smearing of 0.2 eV. Each energy had a search for lower electronic states. rev-vdW-DF2's also tested for a magnet, and the other methods have spin only where it found one. Wavenumbers are with the slab held still, so by the reduced mass the stretch of a bond to one of its atoms is too low, by up to about half where that atom is much the lighter. Reactants and products are each at their lowest found, and apart, from runs that aren't among those timed here. Atoms count as bonded within 1.22 times the sum of their covalent radii plus 0.1 Å, and hollows of different stacking aren't told apart.", "search": "The learned potential PET-MAD began 18 scans and 40 guesses with the bonds half made, and refined the lowest, which it also tried at 24 other places. Another learned potential climbed from 32 copies of the lowest tops. DFT tried 3 of the lowest paths, and a lower one may exist. Moves between sites and conformers are taken to be faster than the step. One calculator jumped between all these structures, which is the likely cause of any warning on its trajectory's energy.", "known_errors": ["Against 15 barriers of small molecules on Ru, Rh, Ir and NiAl, derived from measurements (three are those of functionals that match molecular beams, one of them RPBE), the mean absolute error was 0.41 eV (46% of the mean size) in rev-vdW-DF2, 0.50 (55%) in r²SCAN+rVV10, 0.35 (39%) in optB88-vdW and 0.16 (18%) in RPBE. On average rev-vdW-DF2 put the 7 from the gas 0.56 eV (77%) too low, the 5 splittings on the surface 0.29 eV (31%) too low and the 3 recombinations 0.28 eV (22%) too high. In rev-vdW-DF2, 29 differences between them of over 0.2 eV (0.87 on average) were 58% off, and 86% had the right sign. So rev-vdW-DF2 missed our pass mark (0.2 eV and 25%, with differences under 50% off and 85% right in sign). RPBE met it. Trends between faces are barely tested. No measured case had a halogen, a precursor or a large ligand, or was on Mo or a silicide.", "A random 162 steps were searched again on PET-MAD alone, about three times as hard and from another seed. In rev-vdW-DF2 its top was over 0.1 eV lower (about 14% of a typical barrier) in 24, and that much higher in 11. Only 10 of the lower ones were converged saddles that lead to the products, and those were at most 0.5 eV lower.", "As a test of the program alone, VASP made r²SCAN+rVV10 single points on the same structures for 1099 steps of smaller fragments without spin. Its barriers differed from our DFT code's by a mean 0.004 eV (0.6% of their mean size), and by at most 0.03."], "outcome": "The top is a saddle that was converged on DFT's forces, with a negative curvature along its mode. DFT relaxations from its two sides gave the structures before and after it. Those could stop at 0.05 eV/Å, so either may be a shelf and no true minimum.", "top_above_the_reactants_eV": {"rev-vdW-DF2": 1.07, "r²SCAN+rVV10": 1.11, "optB88-vdW": 1.09, "RPBE": 1.13, "range": "0.06 eV, 5% of their mean size (0.04 eV without RPBE)"}, "reaction_energy_eV": {"rev-vdW-DF2": -0.7, "r²SCAN+rVV10": -0.78, "optB88-vdW": -0.68, "RPBE": -0.67, "range": "0.11 eV, 16% of their mean size (0.10 eV without RPBE)", "signs": "agree"}, "rates": {"about": "By transition-state theory, at kT/h over the highest in free energy of the top and the two sides, with no tunnelling, diffusion or count of equivalent paths. Where two fragments meet, a constant is per site, and is to be multiplied by both coverages. The adsorbate's atoms vibrate harmonically on a rigid slab, with imaginary modes and those under 50 cm⁻¹ raised to that, which understates the entropy of what is loosely bound.", "°C": [200, 300, 400], "forward": {"rev-vdW-DF2_zero_point_change_to_the_top_eV": -0.12, "rev-vdW-DF2_prefactor_over_the_top_at_300_°C_per_s": "2.0e+13", "log10_rate_constant_per_s": {"rev-vdW-DF2": [3.1, 5.0, 6.3], "r²SCAN+rVV10": [2.7, 4.6, 6.0], "optB88-vdW": [2.9, 4.8, 6.2], "RPBE": [2.5, 4.4, 5.8], "range": [0.6, 0.6, 0.5], "range_without_RPBE": [0.4, 0.4, 0.3]}}, "backward": {"rev-vdW-DF2_zero_point_change_to_the_top_eV": 0.01, "rev-vdW-DF2_prefactor_over_the_top_at_300_°C_per_s": "1.9e+13", "log10_rate_constant_per_s": {"rev-vdW-DF2": [-5.7, -2.4, 0.0], "r²SCAN+rVV10": [-7.0, -3.4, -0.9], "optB88-vdW": [-5.7, -2.3, 0.0], "RPBE": [-6.1, -2.7, -0.3], "range": [1.3, 1.1, 0.9], "range_without_RPBE": [1.3, 1.1, 0.9]}}}, "in_rev-vdW-DF2": {"apart": {"CH2NH2*": "C to 2 Ru; H to 1 Ru; N to 1 Ru", "CH2*": "C to 3 Ru; H to 1 Ru", "NH2*": "N to 2 Ru"}, "along_the_path": {"before": {"eV_against_the_top_on_the_structures_mesh": -0.99, "parting_C1–N4_Å": 1.48, "bonded": "C to 2 Ru; N to 1 Ru"}, "top": {"eV_against_the_top_on_the_structures_mesh": 0.0, "parting_C1–N4_Å": 1.89, "bonded": "C to 3 Ru; N to 1 Ru"}, "after": {"eV_against_the_top_on_the_structures_mesh": -1.48, "parting_C1–N4_Å": 2.84, "bonded": "C to 3 Ru; H to 1 Ru; N to 2 Ru"}}, "at_the_top": {"bonds_to_the_slab_Å": {"C1–Ru(s)": [2.14, 2.26, 2.27], "N4–Ru(s)": [2.08]}, "own_bonds_Å": {"C1–H2": 1.11, "C1–H3": 1.11, "N4–H5": 1.02, "N4–H6": 1.02}, "bader_charge_e": -0.37, "bader_charges_e": {"C1": -0.31, "H2": 0.06, "H3": 0.06, "N4": -0.95, "H5": 0.39, "H6": 0.39}, "work_function_eV": {"clean": 5.2, "with_it": 4.33}, "d_band_centre_of_the_bonded_atoms_when_clean_eV": -1.38, "largest_move_of_a_slab_atom_Å": 0.07, "wavenumbers_cm-1": "555i 128 131 239 362 425 437 612 734 782 877 928 1239 1455 2785 2839 3346 3468", "structure_Å": "C1 0.00 0.00 1.51; H2 0.25 0.90 2.11; H3 0.25 -0.91 2.11; N4 -1.88 0.00 1.72; H5 -2.07 0.85 2.26; H6 -2.07 -0.85 2.26; Ru(s) -1.22 0.00 -0.26; Ru(s) 1.02 1.38 0.03; Ru(s) 1.02 -1.38 0.04"}}, "run_times": ["a search for a fragment's poses with the learned potential PET-MAD (62 atoms): 130 s on 16 vCPUs (Intel Xeon).", "a search for a step's saddles with the learned potential PET-MAD (62 atoms): 1,005 s on 16 vCPUs (AMD EPYC).", "rev-vdW-DF2 search for a saddle and its ends in our DFT code, with the learned potential PET-MAD choosing the steps, 2 runs (62 atoms): 408 to 1,342 s each on 16 vCPUs (AMD EPYC, Intel Xeon).", "rev-vdW-DF2 relaxation of a slab in our DFT code (56 atoms): 27 s on 16 vCPUs (AMD EPYC).", "rev-vdW-DF2 single point on a slab in our DFT code, with a search for lower electronic states, 3 runs (56 to 62 atoms): 19 to 876 s each on 16 vCPUs (AMD EPYC, Intel Xeon).", "r²SCAN+rVV10 single point on a slab in our DFT code, with a search for lower electronic states, 2 runs (56 to 62 atoms): 103 to 134 s each on 16 vCPUs (AMD EPYC).", "optB88-vdW single point on a slab in our DFT code, with a search for lower electronic states, 2 runs (56 to 62 atoms): 45 to 169 s each on 16 vCPUs (AMD EPYC, Intel Xeon).", "RPBE single point on a slab in our DFT code, with a search for lower electronic states, 2 runs (56 to 62 atoms): 39 to 65 s each on 16 vCPUs (Intel Xeon).", "searches for saddles and their ends with a learned potential, and not DFT (62 atoms): 19 s on one shared H100.", "rev-vdW-DF2 force constants of an adsorbate by finite differences in our DFT code (62 atoms): 684 s on 16 vCPUs (Intel Xeon)."]}